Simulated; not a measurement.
{"material": "amorphous Ta₆₄Al₃₆ oxide", "family": "amorphous high-κ oxides", "design": {"base": "Ta", "second": "Al", "second_percent": 36, "third": null, "third_percent": 0, "fourth": null, "fourth_percent": 0, "nitrogen": 0}, "nominal_atomic_percent": {"Al": 11.46, "O": 68.15, "Ta": 20.38}, "method": "The learned potential PET-MAD-S 1.6 cooled 6 melts of about 100 atoms (starting temperature 4000 to 4300 K) at 88 to 95 K/ps, with its pressure corrected to DFT's, to 45% of their starting temperature, and then to 300 K in a few ps. r²SCAN+rVV10 then relaxed each glass's atoms and volume at 0 K. Springs kept the hot anions from pairing. So fast a quench leaves more disorder than a real glass has, and the composition may really crystallise or unmix. VASP then calculated the cells in r²SCAN+rVV10 at one k-point, without spin. A cell counts as relaxed if no force is over 0.15 eV/Å. A learned potential proposes how the ions follow a strain or a field, and directions in which it slides are pinned. That can leave one cell's modulus a fifth too high. The moduli are Voigt's averages, an upper bound. Neighbours are counted within 1.32 times the cation's usual distance to its three nearest anions, and their means are over the cations. The mean bond length averages each kind of bond's median. The formation energy is from the elements' crystals and molecules, whose runs had their own cutoff and k-meshes, with no correction. The electrons' responses are plain r²SCAN's. The spectrum is of independent electrons on a finer mesh, with the empty bands raised by HSE06's shift. Tauc's line is fitted where α is 30,000 to 200,000 per cm, and no gap is given where it ends well below the cells' lowest transitions. The index is at 633 nm, from ε∞ in a finite field, with that spectrum's dispersion.", "check_against_measurements": {"summary": "Against measurements on dense films and bulk glasses of oxides and oxynitrides, this method's mean error, and its root-mean-square error in a change, were: density 1% low and 5% (45 cases); Young's modulus 18% low and 21% (29 cases); index 1% high and 3% (34 cases); dielectric constant κ 3% low and 37% (76 cases); Tauc gap 13% low and 23% (31 cases, and 1 with no value). Over amorphous materials of all sorts, they were 1% high and 2% for 50 bond lengths, and 1% high and 13% for 53 coordination numbers. No formation energy or thermal conductivity was compared.", "properties": {"density": {"bar": "met", "least_change_taken_as_resolved": "12%"}, "Young's modulus": {"bar": "missed, with an error in a change of 21% (23% among films), against a bar of 11% and 64% for predicting no change", "least_change_taken_as_resolved": "26%"}, "refractive index": {"bar": "missed, with an error in a change of 4.1% among films, against a bar of 3.5% and 19% for predicting no change", "least_change_taken_as_resolved": "7%"}, "dielectric constant κ": {"bar": "missed, with an error in a change of 37% (45% among films), against a bar of 15% and 90% for predicting no change", "least_change_taken_as_resolved": "57%"}, "Tauc gap": {"bar": "missed, with an error in a change of 23%, against a bar of 9% and 39% for predicting no change", "least_change_taken_as_resolved": "26%"}, "mean bond length": {"bar": "missed, with an error in a change of 2.7% among films, against a bar of 2% and 22% for predicting no change", "least_change_taken_as_resolved": "4%"}, "mean coordination number": {"bar": "missed, with an error in a change of 13% (15% among films), against a bar of 10% and 69% for predicting no change", "least_change_taken_as_resolved": "17%"}}}, "density_g_per_cm3": {"mean": 6.319, "standard_error": 0.088, "cells": 6}, "youngs_modulus_gpa": {"mean": 92.492, "standard_error": 6.986, "cells": 5}, "refractive_index": {"mean": 1.973, "standard_error": 0.006, "cells": 4}, "static_dielectric_constant": {"mean": 14.988, "standard_error": 0.717, "cells": 4}, "tauc_gap_ev": {"mean": 4.861, "standard_error": 0.046, "cells": 4}, "mean_coordination": {"mean": 5.104, "standard_error": 0.062, "cells": 6}, "mean_bond_length_angstrom": {"mean": 1.903, "standard_error": 0.005, "cells": 6}, "formation_energy_ev_per_atom": {"mean": -3.075, "standard_error": 0.007, "cells": 6}, "reuss_lower_bound_on_youngs_modulus_gpa": 81.882, "neighbours": {"Al": {"O": {"number": 4.261, "median_distance_angstrom": 1.778}}, "O": {"Al": {"number": 0.715, "median_distance_angstrom": 1.778}, "Ta": {"number": 1.669, "median_distance_angstrom": 1.957}}, "Ta": {"O": {"number": 5.577, "median_distance_angstrom": 1.957}}}, "spectrum": {"note": "Near and below the gap it includes the defect states that so fast a quench leaves.", "photon_energy_ev": [3.9, 4.4, 4.9, 5.4, 5.9, 6.4, 6.9, 7.4, 7.9], "epsilon_2": [0.0, 0.0, 0.045, 0.657, 2.268, 3.597, 4.357, 4.423, 4.085]}, "notes_on_the_results": {"remarks": ["Cell 4 gave no elastic constants. They came out unstable, which this method's noise can cause.", "HSE06's highest filled and lowest empty levels at Γ, which may be a defect's, lie 4.78, 4.78, 4.68, 4.68 eV apart in the cells. It puts the six levels on each side of the gap 1.09 eV further apart, on average, than r²SCAN does.", "Tauc's line is fitted to the cells' mean r²SCAN spectrum of independent electrons, raised by that much, where α is 30,000 to 200,000 cm⁻¹. α first reaches 10,000 cm⁻¹ at 5.00 eV and 100,000 cm⁻¹ at 5.50 eV.", "The cells' own indices are 1.986, 1.971, 1.957, 1.979, and those cells' mean density is 6.430 g/cm³."]}, "run_times": ["melt and quench on the learned potential PET-MAD-S 1.6, 4 runs (100 to 101 atoms): 3,016 to 3,849 s each on 4 vCPUs (Intel Xeon).", "r²SCAN+rVV10 relaxation in VASP, 6 runs (100 to 101 atoms): 355 to 1,290 s each on 16 vCPUs (AMD EPYC, Intel Xeon).", "r²SCAN response to a field in VASP, 4 runs (100 to 101 atoms): 854 to 2,038 s each on 16 vCPUs (AMD EPYC, Intel Xeon).", "r²SCAN+rVV10 force constants in VASP, 4 runs (100 to 101 atoms): 520 to 728 s each on 16 vCPUs (AMD EPYC).", "r²SCAN+rVV10 elastic constants in VASP, 5 runs (100 to 101 atoms): 841 to 1,160 s each on 16 vCPUs (AMD EPYC, Intel Xeon).", "HSE06 levels in VASP, 4 runs (100 to 101 atoms): 150 to 241 s each on 16 vCPUs (AMD EPYC, Intel Xeon).", "r²SCAN optical spectrum in VASP, 4 runs (100 to 101 atoms): 477 to 1,063 s each on 16 vCPUs (AMD EPYC, Intel Xeon).", "r²SCAN response to a field in VASP (again, by damped steps, as the Born charges had missed their sum rule) (100 atoms): 4,530 s on 16 vCPUs (AMD EPYC).", "melt and quench on the learned potential PET-MAD-S 1.6 (with VASP's single points, to correct its pressure), 2 runs (100 to 101 atoms): 3,043 to 3,087 s each on 4 vCPUs (Intel Xeon).", "r²SCAN+rVV10 elastic constants in VASP, with no result: 868 s on 16 vCPUs (AMD EPYC)."]}